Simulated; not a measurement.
{"series": "Au through sheets with a six-atom hole (one ring) whose 6 rim atoms each carry one H", "what_changes": "the sheet", "about": "These values are gathered from the members' own records, and the series may have further members that aren't given here. A pair of members is compared in the methods that have both. The methods disagree on it if two put it in opposite orders, each by more than any stated margin, and it's otherwise too close to tell if one is within that margin. Signs are counted likewise. A percentage is null where the mean size is within the margin. Agreement between methods doesn't show that they're right.", "quantities": [{"quantity": "the barrier for one neutral atom to pass through, from where it lands on the upper face (0 where it falls into the opening; a low one can hide a deep trap, as it leaves out the energy to get away), in eV", "methods_and_checks": ["Plane-wave PAW DFT in our DFT code, on a neutral, free-standing sheet. r²SCAN+rVV10 (in TaS₂ and NbS₂, rev-vdW-DF2) relaxed the minima and paths, which the learned potential PET-MAD-S 1.6 proposed, and the other functionals are single points at its structures. The barriers are unchecked, as we found no measured one for a metal's passage through a known opening. Against related measurements, mostly on supported sheets or bulk crystals, r²SCAN+rVV10 missed two of our marks. Taking a top under the free atom's energy plus 0.3 eV as passable, it gave 4 of 5 reported outcomes (3 of them inferred with DFT's help), but not the only one that was blocked, Au at bilayer silica. For K on graphene it gave a binding 46% (0.46 eV) stronger, and a height just over 7% lower, than those on graphite, against marks of 25% and 7%. It met our marks on 6 bond lengths in graphene's holes (1.2% off on average; 4 are EXAFS fits of N-doped carbon powders) and on adatoms' sites and magnetism (5 of 6 right, but not Co's site). The search can miss a lower path or minimum. A second one, with other random starts and twice the effort, moved 5 of 58 random cases' barriers by over 0.1 eV: one down by 0.4 eV (53%), and four up by 8 to 14%. Another learned potential led DFT to a barrier over 0.1 eV lower in 2 of 27 (by 4 to 5%), and to such a deeper minimum in 1 of 28 (by 7% of its binding). Cells about twice as large moved 10 barriers by 0.05 eV on average (1.5% of their mean, but 45% of the smallest), and their binding energies by up to 7%, though the cases that depend most on the k-mesh weren't among them. In 4 cases VASP, on the same structures, differed by up to 0.02 eV in the barrier (at most 8%) and up to 0.13 eV in the binding energy (29% of that one)."], "members": [{"member": "graphene", "r²SCAN+rVV10": 1.53, "HSE06+rVV10": 1.69, "rev-vdW-DF2": 1.54, "RPBE": 1.65}, {"member": "monolayer h-BN", "r²SCAN+rVV10": 0.72, "HSE06+rVV10": 0.84, "rev-vdW-DF2": 0.66, "RPBE": 0.75}], "agreement": {"margin": 0.1, "all methods": {"on_each_member's_sign": {"agree": 2, "disagree": 0}, "on_each_pair's_order": {"agree": 1, "disagree": 0}}, "HSE06+rVV10 against r²SCAN+rVV10": {"on_each_member's_sign": {"agree": 2, "disagree": 0}, "on_each_pair's_order": {"agree": 1, "disagree": 0}, "mean_difference": 0.14, "mean_absolute_difference_as_percent_of_the_mean_size": 12.4, "mean_absolute_difference_in_changes_between_members_as_percent_of_their_mean_size": 4.9}, "rev-vdW-DF2 against r²SCAN+rVV10": {"on_each_member's_sign": {"agree": 2, "disagree": 0}, "on_each_pair's_order": {"agree": 1, "disagree": 0}, "mean_difference": -0.025, "mean_absolute_difference_as_percent_of_the_mean_size": 3.1, "mean_absolute_difference_in_changes_between_members_as_percent_of_their_mean_size": 8.6}, "RPBE against r²SCAN+rVV10": {"on_each_member's_sign": {"agree": 2, "disagree": 0}, "on_each_pair's_order": {"agree": 1, "disagree": 0}, "mean_difference": 0.075, "mean_absolute_difference_as_percent_of_the_mean_size": 6.7, "mean_absolute_difference_in_changes_between_members_as_percent_of_their_mean_size": 11.1}}}, {"quantity": "the atom's binding energy in the deepest minimum that was found at the opening with the sheet's atoms in their places, from the free atom (positive where it binds), in eV", "methods_and_checks": ["Plane-wave PAW DFT in our DFT code, on a neutral, free-standing sheet. r²SCAN+rVV10 (in TaS₂ and NbS₂, rev-vdW-DF2) relaxed the minima and paths, which the learned potential PET-MAD-S 1.6 proposed, and the other functionals are single points at its structures. The barriers are unchecked, as we found no measured one for a metal's passage through a known opening. Against related measurements, mostly on supported sheets or bulk crystals, r²SCAN+rVV10 missed two of our marks. Taking a top under the free atom's energy plus 0.3 eV as passable, it gave 4 of 5 reported outcomes (3 of them inferred with DFT's help), but not the only one that was blocked, Au at bilayer silica. For K on graphene it gave a binding 46% (0.46 eV) stronger, and a height just over 7% lower, than those on graphite, against marks of 25% and 7%. It met our marks on 6 bond lengths in graphene's holes (1.2% off on average; 4 are EXAFS fits of N-doped carbon powders) and on adatoms' sites and magnetism (5 of 6 right, but not Co's site). The search can miss a lower path or minimum. A second one, with other random starts and twice the effort, moved 5 of 58 random cases' barriers by over 0.1 eV: one down by 0.4 eV (53%), and four up by 8 to 14%. Another learned potential led DFT to a barrier over 0.1 eV lower in 2 of 27 (by 4 to 5%), and to such a deeper minimum in 1 of 28 (by 7% of its binding). Cells about twice as large moved 10 barriers by 0.05 eV on average (1.5% of their mean, but 45% of the smallest), and their binding energies by up to 7%, though the cases that depend most on the k-mesh weren't among them. In 4 cases VASP, on the same structures, differed by up to 0.02 eV in the barrier (at most 8%) and up to 0.13 eV in the binding energy (29% of that one)."], "members": [{"member": "graphene", "r²SCAN+rVV10": 0.9, "HSE06+rVV10": 0.63, "rev-vdW-DF2": 0.78, "RPBE": 0.21}, {"member": "monolayer h-BN", "r²SCAN+rVV10": 0.69, "HSE06+rVV10": 0.41, "rev-vdW-DF2": 0.47, "RPBE": -0.06}], "agreement": {"margin": 0.1, "all methods": {"on_each_member's_sign": {"agree": 1, "disagree": 0, "too_close_to_tell": 1}, "on_each_pair's_order": {"agree": 1, "disagree": 0}}, "HSE06+rVV10 against r²SCAN+rVV10": {"on_each_member's_sign": {"agree": 2, "disagree": 0}, "on_each_pair's_order": {"agree": 1, "disagree": 0}, "mean_difference": -0.275, "mean_absolute_difference_as_percent_of_the_mean_size": 34.6, "mean_absolute_difference_in_changes_between_members_as_percent_of_their_mean_size": 4.8}, "rev-vdW-DF2 against r²SCAN+rVV10": {"on_each_member's_sign": {"agree": 2, "disagree": 0}, "on_each_pair's_order": {"agree": 1, "disagree": 0}, "mean_difference": -0.17, "mean_absolute_difference_as_percent_of_the_mean_size": 21.4, "mean_absolute_difference_in_changes_between_members_as_percent_of_their_mean_size": 47.6}, "RPBE against r²SCAN+rVV10": {"on_each_member's_sign": {"agree": 1, "disagree": 0, "too_close_to_tell": 1}, "on_each_pair's_order": {"agree": 1, "disagree": 0}, "mean_difference": -0.72, "mean_absolute_difference_as_percent_of_the_mean_size": 90.6, "mean_absolute_difference_in_changes_between_members_as_percent_of_their_mean_size": 28.6}}}]}